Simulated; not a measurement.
{"formula": "Fe2C", "space_group": "Pnnm", "property": "phonon spectrum", "method": {"name": "harmonic phonons by finite displacements in r²SCAN", "program": "The DFT code for the forces and phonopy 4.13 for the interpolation, with our own scripts for the force constants and sums", "known_error": "In our tests on crystals that r²SCAN makes magnetic metals, the highest optical frequency at Γ, without any longitudinal shift, was typically 4% from the measured one and at worst 19% (12 crystals), but it gave a stable ferromagnet (hcp Co) a large imaginary mode in two programs."}, "notes": ["The force constants are from frozen waves at 15 distinct wavevectors, on a superlattice that is at least 11 Å across.", "The electrons are smeared by 0.15 eV, which weakens any anomaly that comes from the Fermi surface.", "The sums over the modes are given whether or not the crystal survives to each temperature, and leave out anharmonicity, thermal expansion, the electrons' part and the spins' part.", "The k-points can move a metal's low modes far: in our tests a denser mesh raised one by half in one metal, and made a large imaginary one real in another.", "An instability that the Fermi surface causes between the calculated wavevectors could be missed, as could a weak one to a uniform strain.", "The Debye temperature is that of a Debye spectrum with the same mean frequency, and can lie far from the usual one, which rests on the sound waves.", "The dispersion's lines are in the reciprocal axes of the conventional cell, and run from Γ up to the wave that doubles the primitive cell. A point with * is interpolated, which is least sure for the lowest branches, and can make a real mode imaginary.", "Wavevectors q are in the reciprocal axes of the conventional cell.", "The remaining notes are on the crystal's structure and ground state.", "r²SCAN puts the magnetic metals Cr, Fe and Co too low in energy beside many of their compounds, so one that has been made can seem unstable, most of all where that element is among its competing phases.", "r²SCAN can give a metal moments that are too large, or that the real one lacks, and can choose the wrong order."], "caution": "The crystal's structure or ground state is in some doubt; see the notes after the results.", "values": {"has_imaginary_modes": false, "highest_frequency_cm-1": 725, "optical_frequencies_at_gamma_cm-1": [150, 169, 185, 195, 220, 225, 239, 289, 381, 523, 541, 599, 607, 635, 674], "frequencies_at_zone_boundary_cm-1": {"q = (0, 1/2, 0)": [111, 111, 128, 128, 171, 171, 230, 230, 230, 230, 295, 295, 571, 571, 596, 596, 658, 658], "q = (1/2, 0, 0)": [131, 131, 138, 138, 183, 183, 212, 212, 213, 213, 299, 299, 540, 540, 592, 592, 645, 645], "q = (1/2, 1/2, 0)": [132, 132, 141, 141, 156, 156, 190, 190, 213, 213, 336, 336, 498, 498, 591, 591, 646, 646], "q = (0, 0, 1/2)": [138, 138, 175, 175, 191, 191, 206, 206, 265, 265, 319, 319, 509, 509, 592, 592, 716, 716], "q = (1/2, 0, 1/2)": [139, 139, 182, 182, 184, 184, 246, 246, 263, 263, 303, 303, 562, 562, 599, 599, 725, 725], "q = (1/2, 1/2, 1/2)": [144, 144, 155, 155, 204, 204, 218, 218, 259, 259, 329, 329, 532, 532, 594, 594, 718, 718], "q = (0, 1/2, 1/2)": [158, 158, 164, 164, 195, 195, 240, 240, 253, 253, 301, 301, 522, 522, 598, 598, 710, 710]}, "dispersion_cm-1": {"(ζ, 0, 0)": {"ζ = 0": [0, 0, 0, 150, 169, 185, 195, 220, 225, 239, 289, 381, 523, 541, 599, 607, 635, 674], "ζ = 1/8*": [41, 47, 67, 152, 166, 178, 201, 220, 228, 235, 284, 376, 523, 546, 601, 604, 635, 673], "ζ = 1/4*": [79, 87, 126, 154, 158, 171, 206, 218, 226, 233, 273, 360, 523, 556, 600, 600, 634, 667], "ζ = 3/8*": [112, 113, 147, 152, 168, 176, 206, 215, 216, 228, 272, 333, 526, 557, 593, 596, 637, 657], "ζ = 1/2": [131, 131, 138, 138, 183, 183, 212, 212, 213, 213, 299, 299, 540, 540, 592, 592, 645, 645]}, "(0, ζ, 0)": {"ζ = 0": [0, 0, 0, 150, 169, 185, 195, 220, 225, 239, 289, 381, 523, 541, 599, 607, 635, 674], "ζ = 1/8*": [28, 40, 61, 148, 165, 184, 197, 221, 228, 238, 286, 372, 529, 548, 597, 606, 637, 673], "ζ = 1/4*": [57, 77, 113, 143, 156, 183, 205, 223, 232, 236, 281, 349, 543, 564, 593, 605, 643, 670], "ζ = 3/8*": [85, 107, 130, 141, 153, 180, 219, 227, 233, 234, 281, 321, 558, 576, 589, 602, 650, 665], "ζ = 1/2": [111, 111, 128, 128, 171, 171, 230, 230, 230, 230, 295, 295, 571, 571, 596, 596, 658, 658]}, "(0, 0, ζ)": {"ζ = 0": [0, 0, 0, 150, 169, 185, 195, 220, 225, 239, 289, 381, 523, 541, 599, 607, 635, 674], "ζ = 1/8*": [50, 57, 111, 171, 173, 188, 192, 218, 222, 241, 289, 376, 514, 532, 598, 603, 654, 686], "ζ = 1/4": [92, 109, 169, 182, 187, 204, 206, 216, 220, 239, 292, 363, 498, 521, 594, 599, 690, 706], "ζ = 3/8*": [118, 148, 173, 179, 181, 188, 207, 225, 248, 257, 297, 344, 496, 518, 590, 596, 711, 715], "ζ = 1/2": [138, 138, 175, 175, 191, 191, 206, 206, 265, 265, 319, 319, 509, 509, 592, 592, 716, 716]}}, "density_of_states": {"bin_width_cm-1": 40, "percent_of_modes": [0, 1, 3, 12, 19, 16, 7, 5, 5, 0, 0, 0, 3, 8, 11, 1, 4, 7, 0]}, "mean_frequency_cm-1": 340, "mean_frequency_by_element_cm-1": {"Fe": 226, "C": 567}, "debye_temperature_of_the_mean_frequency_K": 652, "widest_gap_cm-1": 114, "branch_groups": [{"branches": 12, "range_cm-1": [0, 381], "kinetic_energy_percent": {"Fe": 95}}, {"branches": 2, "range_cm-1": [495, 576], "kinetic_energy_percent": {"C": 88, "Fe": 12}}, {"branches": 2, "range_cm-1": [583, 607], "kinetic_energy_percent": {"C": 88, "Fe": 12}}, {"branches": 2, "range_cm-1": [634, 725], "kinetic_energy_percent": {"C": 94}}], "zero_point_energy_meV_per_atom": 63.2, "vibrational_free_energy_meV_per_atom": {"50 K": 63, "100 K": 62, "200 K": 53, "298 K": 36, "600 K": -53, "1000 K": -226}, "vibrational_entropy_J_per_K_mol_atoms": {"50 K": 0.8, "100 K": 4.5, "200 K": 13.0, "298 K": 20.1, "600 K": 35.2, "1000 K": 47.4}, "isochoric_heat_capacity_J_per_K_mol_atoms": {"50 K": 2.4, "100 K": 8.7, "200 K": 15.9, "298 K": 19.5, "600 K": 23.3, "1000 K": 24.3}, "isochoric_specific_heat_at_298_K_J_per_g_K": 0.473, "mean_on_site_force_constant_N_per_m": {"Fe": 204, "C": 241}, "rms_displacement_along_one_axis_at_298_K_Å": {"Fe": 0.065, "C": 0.069}, "rms_displacement_along_one_axis_at_0_K_Å": {"Fe": 0.04, "C": 0.054}, "rms_displacement_by_axis_at_298_K_Å": {"Fe": {"a": 0.067, "b": 0.066, "c": 0.063}, "C": {"a": 0.072, "b": 0.072, "c": 0.062}}}, "structure": {"cell": {"a": 4.215, "b": 4.815, "c": 2.798}, "sites": [["Fe", "4g", 0.2492, 0.3419, 0], ["C", "2a", 0, 0, 0]], "relaxed_in": "r²SCAN", "starting_structure": "a calculated one from the Materials Project"}, "ground_state": {"method": "r²SCAN", "program": "dft", "energy_above_hull_meV_per_atom": 199, "magnetic_order": "ferromagnetic", "kind_of_order_is_decided_in_this_method": false}, "notes_on_the_results": {"notes": ["The zone's boundary is listed only where a wave doubles the cell. The softest mode there has 91% of its kinetic energy on Fe, and moves the atoms mostly along c.", "The forces are those of its calculated ferromagnetic order at 0 K.", "The remaining notes are on the crystal's structure and ground state.", "The magnetic order is undecided, since the lowest states are too close to rank with confidence."]}, "run_times": {"this_property": ["r²SCAN single point, 63 runs (spin-polarised): from 13 s (6 atoms, 1,728 k-points) to 3.8 min (24 atoms, 432 k-points) on 16 vCPUs (AMD EPYC), summing to 1.9 h.", "phonopy, phonon spectrum and thermal properties from given force constants (6 atoms): 2 s on 4 vCPUs (AMD EPYC).", "phonopy, phonon density of states from given force constants (6 atoms): 2 s on 4 vCPUs (AMD EPYC).", "phonopy, phonon dispersion from given force constants (6 atoms): 2 s on 4 vCPUs (AMD EPYC).", "Together these used 31 vCPU-hours."]}}